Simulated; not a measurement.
{"formula": "Li4Sr3Ge2N6", "space_group": "C2/m", "property": "large polarons", "method": {"name": "r²SCAN, by Fröhlich's model and Feynman's solution of it, from the band masses, the Born charges and the vibrations at Γ", "program": "dft", "known_error": "In our tests on six simple semiconductors and halides, the electrons' coupling lay within 20% of the value that follows from measurements in five (listed by Devreese, arXiv:cond-mat/0004497) and was half of it in CuCl (whose measured phonon we took from memory), and holes, edges of d or f bands and compounds of Pb, Bi or Po weren't tested."}, "notes": ["Masses are in electron masses, at the polar phonons' energy from each band edge, and α is the Fröhlich coupling. The model leaves out short-range forces, which can trap a carrier whatever its α.", "Here k is in the reciprocal vectors of the cell that is given.", "The remaining notes are on the crystal's structure and ground state.", "The gap in r²SCAN is typically 20 to 30% too narrow, by our tests."], "structure": {"cell": {"a": 6.142, "b": 9.992, "c": 6.307, "beta": 91.37}, "sites": [["Li", "8j", 0.1371, 0.3206, 0.8811], ["Sr", "2a", 0, 0, 0], ["Sr", "4h", 0, 0.1901, 0.5], ["Ge", "4i", 0.3881, 0, 0.6792], ["N", "4i", 0.3013, 0, 0.3695], ["N", "8j", 0.2038, 0.3441, 0.1982]], "relaxed_in": "r²SCAN", "starting_structure": "a measured one from the Crystallography Open Database"}, "values": {"electron_frohlich_coupling": 1.63, "electron_polaron_binding_meV": 79, "electron_polaron_mass_m_e": 0.48, "hole_frohlich_coupling": 3.02, "hole_polaron_binding_meV": 149, "hole_polaron_mass_m_e": 2.3, "mean_longitudinal_polar_phonon_meV": 48}, "ground_state": {"method": "r²SCAN", "program": "dft", "energy_above_hull_meV_per_atom": 0, "magnetic_order": "none"}, "notes_on_the_results": {"notes": ["ε∞ is 5.00 and ε₀ is 20.8, and 1/ε∞ − 1/ε₀, as a mean over directions, is 0.151. The longitudinal polar modes that screen most lie between 18 and 95 meV. One mean stands for them only roughly.", "Electrons, at Γ: the conductivity mass is 0.35, and α uses ⟨√m⟩² = 0.36. Summed over the polar modes, α is 1.63, and with a mean phonon of 48 meV the length √(ħ/2mω) is 15.0 Å. The polaron is bound by 79.3 meV, and its mass is 0.48. Another valley, 0.13 eV further from the gap, is left out.", "Holes, at a point near k = (0.21, 1, 0.38): the conductivity mass is 0.99, and α uses ⟨√m⟩² = 1.2. Summed over the polar modes, α is 3.02, and with a mean phonon of 47 meV the length √(ħ/2mω) is 8.3 Å. The polaron is bound by 149 meV, and its mass is 2.3. With the band's anisotropy, the coupling is taken to add to the polaron's mass as α = 3.74 would in a round band. By direction and band, the masses run from about 0.58 to 5.6 or more, so one mass stands for them only roughly."]}, "run_times": {"this_property": ["r²SCAN DFPT Γ-point phonons, permittivity and Born charges with their ground state (15 atoms, 72 k-points, 288-point k-mesh for the field's response in a reduced basis): 11 min on 16 vCPUs (Intel Xeon).", "r²SCAN single point with band energies, 2 runs (15 atoms, 48 k-points): 4 s (bands at 105 k-points) and 6 s (bands at 197 k-points) on 16 vCPUs (AMD EPYC).", "r²SCAN single point with band energies, 6 runs (15 atoms, 48 k-points): from 4 s (bands at 1 k-point) to 6 s (bands at 10 k-points) on 4 vCPUs (AMD EPYC), summing to 30 s.", "Together these used 2.9 vCPU-hours."]}}